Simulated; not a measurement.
{"formula": "YSc2Pt2In3", "space_group": "Amm2", "property": "optical response and colour of a metal", "method": {"name": "r²SCAN", "program": "dft", "known_error": "In our tests on 21 metals, its reflectance near 633 nm missed the measured one by 4 percentage points in the median, but by 19 to 28 in copper, TiN and AuAl₂, and in an earlier test by 38 in VN."}, "notes": ["The spectrum is that of independent particles, without local fields or spin–orbit coupling. The free electrons' damping isn't calculated, but taken as 0.1 eV. The transitions between bands are smeared by 0.1 eV, and their lifetimes, which would smooth peaks and dips, are left out.", "A reflectance is a flat surface's at normal incidence, and the colour is that of its mirror reflection in daylight. They and ε are means over polarisations. The film is free-standing and has that mean ε, and the sunlight is AM1.5G. The sphere is far smaller than the wavelength, and a value for a range is a mean over photon energy.", "The lowest plasmon is taken as the first energy at which ε₁ rises through zero with an ε₂ under 2, or under 5 if that zero is sharp. The strongest peak of energy loss can lie far higher. Over 8 eV ε₁ often grazes zero, so the plasmon can be many eV wide, and another zero could have counted. Its energy hasn't been tested against measurement."], "values": {"unscreened_plasma_energy_of_free_electrons_eV": 4.05, "least_unscreened_plasma_energy_over_polarisations_eV": 3.06, "polarisation_of_plasmon_and_onset": "along a", "lowest_plasmon_eV": 12.6, "interband_onset_eV": null, "reflectance_percent": {"450 nm": 50, "550 nm": 56, "633 nm": 60, "650 nm": 61}, "permittivity_at_633_nm": {"ε1": -6.0, "ε2": 20}, "interband_ε2": {"0.5 eV": 47, "0.75 eV": 33, "1 eV": 46, "1.25 eV": 40, "1.5 eV": 29, "2 eV": 19, "3 eV": 13, "5 eV": 7.8}, "plasmonic_quality_−ε1/ε2_at_633_nm": 0.3, "colour_CIELAB": {"L*": 80, "a*": 1, "b*": 6, "C*": 6}, "sunlight_absorbed_by_an_opaque_piece_percent": 38, "daylight_through_a_10_nm_film_percent": 25, "width_of_hyperbolic_range_eV": 0.0, "absorption_of_a_small_sphere_in_water_um2_per_um3": {"400 to 700 nm": 17, "700 to 1350 nm": 4.1}, "mean_interband_ε2_from_800_to_2500_nm": 38}, "structure": {"cell": {"a": 3.438, "b": 13.131, "c": 7.541}, "sites": [["Y", "2a", 0, 0, 0], ["Sc", "4d", 0, 0.2108, 0.3679], ["Pt", "4e", 0.5, 0.1723, 0.0817], ["In", "2b", 0.5, 0, 0.3529], ["In", "4e", 0.5, 0.1194, 0.694]], "relaxed_in": "r²SCAN", "starting_structure": "a calculated one from the Open Quantum Materials Database"}, "ground_state": {"method": "r²SCAN", "program": "dft", "energy_above_hull_meV_per_atom": 29, "magnetic_order": "none"}, "notes_on_the_results": {"notes": ["The free electrons' plasma energy is 4.05 eV (5.5 along a, 3.1 along b and 3.1 along c). The plasmon is given for light polarised along a, where the crystal conducts best. With the transitions between bands, the lowest plasmon lies at 12.60 eV, where that polarisation's ε₁ rises through zero and ε₂, with the free electrons' part, is 0.77.", "Up to 8 eV, the mean ε₂ of the transitions between bands has a local peak of 49 at 1.1 eV. For light polarised along a, the ε₂ of the transitions between bands is already over 1 at 0.3 eV, the lowest energy that is looked at, so no onset is given. A clear window, in which it stays under 1 just above the plasmon, is looked for only where the plasmon lies under 5 eV.", "At 633 nm, depending on the polarisation, it reflects 61% along a, 59% along b and 61% along c, a contrast of 3 points by the unrounded values.", "The absorption of a small sphere of it in water has no strong, clear peak between 0.5 and 5 eV, but rises to 70 μm² per μm³ by 5 eV. The sphere's plasmon needs ε₁ near −3.5 and a small ε₂.", "From 0.58 eV to 1.22 eV, ε₁ is negative for one polarisation and positive for another, and that is the widest of several such stretches. But to count as hyperbolic it has to be larger in size than ε₂ in both, and no such range is 0.05 eV wide. Within that stretch it comes nearest at 0.86 eV, where ε is −23 + 34i along a, 20 + 41i along b and 24 + 39i along c."]}, "run_times": {"this_property": ["r²SCAN single point with independent-particle optics (8 atoms, 336 k-points, 84-point k-mesh for the optics, 131 bands, k·p interpolation between the k-points): 84 s on 4 vCPUs (AMD EPYC)."]}}